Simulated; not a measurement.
{"film": "amorphous Si₃N₄", "guest": "Hf", "charge": "0", "method": "Plane-wave PAW DFT in our DFT code, at Γ, in fixed periodic cells with one added atom of the guest. Many starts were proposed by a learned potential, and r²SCAN found every structure here, with a cutoff of 330 eV, coarse grids and a held total spin. Energies are single points at those structures, with a free spin and the program's search for lower electronic states, in r²SCAN, r²SCAN+rVV10 and PBEsol at 570 eV, and in HSE06 and DD-PBE0 at 510 eV. (The cutoffs are smooth, and the program's warnings quote their upper ends, 10% higher.) Another method may prefer another site, spin or path than r²SCAN's. DD-PBE0 is PBE0 with 1/ε∞ of exact exchange, here 0.24. A full shell with a wide gap was tested for a magnetic state only in r²SCAN. There is no spin–orbit coupling, and no thermal or zero-point term. A cell's highest filled and lowest empty Kohn–Sham levels are given where they lie at the guest, shifted for its images, which can put them outside the gap.", "cells": "The film is modelled by 6 periodic cells, with no surface, which were chosen from 32 for a low energy, a wide gap and few dangling bonds. First learned NEP potentials quenched them from the melt at a median rate of about 20 K/ps and a chosen density, with springs against gas molecules, and the learned PET-MAD-S 1.6 annealed those. r²SCAN, in an earlier build of our DFT code, then aged each by keeping whichever of over 100 local disturbances lowered it, and r²SCAN+rVV10 relaxed it to zero stress. This record uses 4 of them.", "check_against_measurements": "This film and charge haven't been checked. In the method's main check, which it missed, singly charged ions' barriers in SiO₂ and As₂Se₃ were about a quarter too low. Six looser comparisons were from 56% too low to 31% too high, and four disputed or doubtful measurements were missed by factors of 2 to 9.", "known_errors": "Cells' barriers scatter by a median 21% of their mean. A missed chain leaves a barrier too high, and a missed site too low. Searched twice as hard from another seed, 11 barriers under 2.8 eV moved by a mean of 7% (37% at worst). Higher ones are usually too high: 11 moved by a mean of 12% (39% at worst), mostly downwards. The RPA, at r²SCAN's structures, differed from 113 full shells' barriers by a mean of 4%, and VASP's r²SCAN from 14 barriers by 1%. In cells four times as large, 9 barriers at charge +1 moved by a mean of 1.4%, and 3 other saddles weren't found again. Real films have rarer and deeper traps, and other defects, than a few small cells do.", "film_alone": {"atoms_in_a_cell": {"N": 64, "Si": 48}, "density_g_per_cm3": 3.08, "r²SCAN_permittivity_at_Γ_as_a_median_of_three_cells": {"static": 8.44, "optical": 4.11}, "gap_at_Γ_eV": {"r²SCAN": 3.44, "r²SCAN+rVV10": 3.4, "PBEsol": 2.91, "HSE06": 4.31, "DD-PBE0": 4.98}, "flaws_summed_over_these_cells": {"N with 4 bonds": 14, "N with 2 bonds": 8, "Si with 5 bonds": 6}}, "definitions": "A cell's barrier is the highest top on the lowest chain of hops found that takes the guest from its lowest site to a site at least 10 Å away, and counts from the lowest site. The search, in r²SCAN, pulled the guest from the low sites in many directions, ran elastic bands between some of them, converged the saddles that mattered, and relaxed to both sides of each. The other methods were run only at the first site and r²SCAN's one or two highest tops, so they can miss their own highest. It's that atom's own barrier, with no field and no other defect. The charge is the whole cell's, and the barrier has no correction for its images. The film's strain energy is that of its atoms as they stand, with the guest taken away, over the untouched film. Its lasting change compares the last site with the first, each emptied and relaxed. Two of the film's atoms count as bonded up to 0.33 Å over their covalent radii's sum, unless both are Si, Ge, B or P and they share two or more N, O or C neighbours. A bond is listed as broken or made only if their distance also changes by over 0.5 Å, and a metal's contacts with metals, Si or Ge aren't listed.", "this_charge's_mean_energy_over_the_stablest_at_mid-gap_eV": {"r²SCAN": 0.0, "HSE06": 0.0}, "mean_barrier_eV": {"r²SCAN": 5.84, "r²SCAN+rVV10": 5.87, "PBEsol": 5.48, "HSE06": 5.81, "DD-PBE0": 5.82}, "methods_spread_percent_of_r²SCAN's": 7, "methods_agree_on_the_cells'_order": true, "rates": {"about": "log₁₀ of the rate a second of such a move, from each method's mean barrier, with an assumed prefactor of 10¹³ a second, no field, and the film and the charge unchanged. An error of 0.2 eV is 1.5 powers of ten at 400 °C.", "100 °C": {"r²SCAN": -65.9, "r²SCAN+rVV10": -66.3, "PBEsol": -61.0, "HSE06": -65.5, "DD-PBE0": -65.6, "r²SCAN's_slowest_and_fastest_cells": [-73.0, -54.5]}, "400 °C": {"r²SCAN": -30.7, "r²SCAN+rVV10": -30.9, "PBEsol": -28.0, "HSE06": -30.5, "DD-PBE0": -30.6, "r²SCAN's_slowest_and_fastest_cells": [-34.6, -24.4]}}, "by_cell": {"cell 1": {"search": "10 paths that a learned potential proposed, 688 pulls (319 of them drawing together atoms of the film that had lost a bond) and 28 bands met 399 sites and 79 converged saddles, in 32,315 force calls, of which the last 829 gained little or nothing.", "barrier_eV": {"r²SCAN": 5.77, "r²SCAN+rVV10": 5.82, "PBEsol": 5.29, "HSE06": 5.54, "DD-PBE0": 5.56}, "r²SCAN": {"lowest_site": {"film's_bonds_changed": {"broken": {"Si–N": 9}, "made": {"Si–N": 6, "Si–Si": 1}}, "neighbours_Å": "N 2.05, N 2.11, N 2.22, N 2.31, N 2.38, Si 2.58", "guest's_Bader_charge_e": 2.24, "cell's_moment_μB": 0, "highest_filled_level": {"over_the_film's_valence_edge_eV": 0.73, "share_on_the_guest": 0.21}, "film's_strain_energy_eV": 8.69, "atoms_within_3.6_Å_of_the_guest_xyz": "N 1.69 -0.42 1.08; N -1.57 -1.19 0.76; N 0.53 1.97 -0.88; N -0.69 -0.14 -2.20; N -1.86 1.49 0.09; Si 0.82 -2.36 -0.65; Si -2.72 -0.14 0.05; Si -0.98 2.74 -0.82; Si 1.90 1.60 -1.73; Si 2.94 0.75 0.89; N 2.01 0.02 -2.52; Si 0.54 -0.92 -3.05; Si -1.44 -2.90 0.90; N 0.65 -2.51 -2.36; Si 2.89 -1.72 1.11; N 2.50 -2.53 -0.32"}, "highest_top": {"distance_from_the_lowest_site_Å": 7.9, "film's_bonds_changed_since_then": {"broken": {"Si–N": 8}, "made": {"Si–N": 9}}, "neighbours_Å": "N 2.00, N 2.05, N 2.14, N 2.39, Si 2.63, N 2.67, N 2.85, N 2.93", "cell's_moment_μB": 0, "highest_filled_level": {"over_the_film's_valence_edge_eV": 0.52, "share_on_the_guest": 0.17}, "lowest_empty_level": {"over_the_film's_valence_edge_eV": 2.83, "share_on_the_guest": 0.38}, "film's_strain_energy_eV": 10.78, "atoms_within_3.6_Å_of_the_guest_xyz": "N -1.07 -1.49 -0.81; N 1.74 1.05 -0.25; N 0.46 -1.37 1.58; N 0.02 1.33 1.98; Si 1.71 -1.75 -0.96; Si -0.45 -0.26 2.61; N -1.87 -0.76 1.75; Si -1.27 -2.24 0.79; Si -1.95 -0.53 -1.85; Si 1.71 1.67 1.49; N -2.12 1.90 0.18; N -1.34 1.09 -2.36; Si -1.32 2.47 -1.28; Si 1.51 2.29 -1.48; N 0.18 3.05 -0.81; Si 3.23 0.16 0.10; Si -1.49 2.67 1.70"}, "hops": [{"top_eV": 3.63, "top_is": "the highest point of a pull or a band, as no saddle converged", "neighbours_at_the_top_Å": "N 2.07, N 2.09, N 2.14, N 2.18, N 2.20, N 3.00", "next_site_eV": 1.44, "neighbours_there_Å": "N 1.98, N 2.06, N 2.10, N 2.24, N 2.27", "guest_moves_Å": 0.6, "film's_largest_move_Å": 1.2, "lesser_sites_passed": 4}, {"top_eV": 4.52, "top_is": "the highest point of a pull or a band, as no saddle converged", "neighbours_at_the_top_Å": "N 1.91, N 1.96, N 1.98, N 2.01", "next_site_eV": 1.09, "neighbours_there_Å": "N 1.99, N 2.04, N 2.07, N 2.08, N 2.32", "guest_moves_Å": 0.2, "film's_largest_move_Å": 0.9}, {"top_eV": 5.42, "top_is": "the highest point of a pull or a band, as no saddle converged", "neighbours_at_the_top_Å": "N 2.03, N 2.04, N 2.05, N 2.09, N 2.20", "next_site_eV": 2.18, "neighbours_there_Å": "N 1.97, N 2.20, N 2.23, N 2.28, N 2.29, N 2.66, N 2.98", "guest_moves_Å": 1.5, "film's_largest_move_Å": 2.0, "lesser_sites_passed": 4}, {"top_eV": 4.86, "neighbours_at_the_top_Å": "N 1.98, N 2.00, N 2.08, Si 2.55, N 2.68, N 2.81", "next_site_eV": 0.85, "neighbours_there_Å": "N 2.11, N 2.22, N 2.24, N 2.48, Si 2.49, Si 2.61, N 2.66", "guest_moves_Å": 4.7, "film's_largest_move_Å": 0.9, "lesser_sites_passed": 2}, {"top_eV": 5.34, "neighbours_at_the_top_Å": "N 2.04, N 2.16, N 2.38, Si 2.54, N 2.70, N 2.72", "next_site_eV": 1.66, "neighbours_there_Å": "N 2.06, N 2.16, N 2.20, N 2.38, N 2.41, N 2.46, Si 2.49, Si 3.07", "guest_moves_Å": 2.3, "film's_largest_move_Å": 2.7, "lesser_sites_passed": 4}, {"top_eV": 5.77, "neighbours_at_the_top_Å": "N 2.00, N 2.05, N 2.14, N 2.39, Si 2.63, N 2.67, N 2.85, N 2.93", "next_site_eV": 3.44, "neighbours_there_Å": "N 2.00, N 2.07, N 2.07, N 2.17, N 2.56, N 2.64", "guest_moves_Å": 4.6, "film's_largest_move_Å": 2.3, "lesser_sites_passed": 4}], "film's_bonds_changed_at_the_end": {"broken": {"Si–N": 9}, "made": {"Si–N": 9}}, "lasting_change_in_the_film_eV": -3.54}}, "cell 2": {"search": "13 paths that a learned potential proposed, 807 pulls (344 of them drawing together atoms of the film that had lost a bond) and 23 bands met 301 sites and 95 converged saddles, in 28,840 force calls, of which the last 7,219 gained little or nothing.", "barrier_eV": {"r²SCAN": 6.25, "r²SCAN+rVV10": 6.25, "PBEsol": 5.67, "HSE06": 6.28, "DD-PBE0": 6.29}, "r²SCAN": {"lowest_site": {"film's_bonds_changed": {"broken": {"Si–N": 10}, "made": {"Si–N": 5, "Si–Si": 1}}, "neighbours_Å": "N 2.06, N 2.12, N 2.17, N 2.24, N 2.29, Si 2.94", "cell's_moment_μB": 0, "highest_filled_level": {"over_the_film's_valence_edge_eV": 0.26, "share_on_the_guest": 0.03}, "lowest_empty_level": {"over_the_film's_valence_edge_eV": 3.1, "share_on_the_guest": 0.22}, "film's_strain_energy_eV": 10.81, "atoms_within_3.6_Å_of_the_guest_xyz": "N 1.80 0.93 -0.40; N 0.05 -2.10 -0.31; N -1.79 0.27 1.20; N -0.64 -0.11 -2.14; N 1.10 -0.55 1.93; Si -2.76 -0.82 0.24; Si -1.95 2.05 -0.76; Si -2.00 -1.11 -1.93; N -0.12 2.28 2.10; Si 3.11 -0.18 -0.71; Si 1.78 2.34 -1.36; Si -1.60 1.45 2.47; Si -0.97 -3.09 0.61; Si 1.58 -2.81 -0.77; N 2.49 -1.60 -1.51; Si 2.69 0.01 2.05; Si 0.38 -1.81 2.83; Si 0.10 0.84 -3.31"}, "highest_top": {"distance_from_the_lowest_site_Å": 3.2, "film's_bonds_changed_since_then": {"broken": {"Si–N": 10, "Si–Si": 1}, "made": {"Si–N": 12}}, "neighbours_Å": "N 2.09, N 2.14, N 2.25, N 2.34, Si 2.44, Si 2.47, N 2.54", "guest's_Bader_charge_e": 2.08, "cell's_moment_μB": 0, "highest_filled_level": {"over_the_film's_valence_edge_eV": 1.77, "share_on_the_guest": 0.12}, "lowest_empty_level": {"over_the_film's_valence_edge_eV": 3.16, "share_on_the_guest": 0.19}, "film's_strain_energy_eV": 10.12, "atoms_within_3.6_Å_of_the_guest_xyz": "N -2.07 -0.03 -0.32; N 1.10 -0.21 -1.82; N 1.26 -1.43 1.19; N 0.80 0.98 1.96; Si 0.52 2.23 -0.84; Si -0.54 -1.75 1.65; N -0.78 2.38 0.41; Si -2.31 1.62 0.11; Si 1.30 -0.45 2.58; N -0.24 -2.65 -1.72; Si 0.37 0.52 -3.16; N 2.21 2.35 -0.33; Si 2.74 -0.57 -1.97; Si -3.00 -1.28 -1.11; Si 2.73 -2.01 0.65; N -0.87 -3.27 1.02; N 3.47 -0.75 -0.33; N -1.26 1.13 -3.17"}, "hops": [{"top_eV": 5.49, "neighbours_at_the_top_Å": "N 2.02, N 2.24, N 2.32, N 2.36, N 2.36, Si 2.67, N 2.89", "next_site_eV": 0.81, "neighbours_there_Å": "N 2.00, N 2.08, N 2.29, N 2.50, Si 2.71, N 2.83", "guest_moves_Å": 3.3, "film's_largest_move_Å": 3.6, "lesser_sites_passed": 10}, {"top_eV": 6.14, "neighbours_at_the_top_Å": "N 2.06, N 2.16, N 2.29, N 2.41, Si 2.51", "next_site_eV": 2.25, "neighbours_there_Å": "N 2.15, N 2.18, N 2.26, N 2.42, N 2.50, Si 2.63, Si 2.71, N 2.87", "guest_moves_Å": 3.2, "film's_largest_move_Å": 3.2, "lesser_sites_passed": 11}, {"top_eV": 5.61, "neighbours_at_the_top_Å": "N 2.11, N 2.14, N 2.32, N 2.35, Si 2.44, N 2.45, N 2.55", "next_site_eV": 3.17, "neighbours_there_Å": "N 2.05, N 2.14, N 2.26, N 2.31, Si 2.44, N 2.44, Si 2.67", "guest_moves_Å": 3.4, "film's_largest_move_Å": 1.6, "lesser_sites_passed": 6}, {"top_eV": 6.25, "neighbours_at_the_top_Å": "N 2.09, N 2.14, N 2.25, N 2.34, Si 2.44, Si 2.47, N 2.54", "next_site_eV": 1.92, "neighbours_there_Å": "N 2.06, N 2.12, N 2.16, N 2.29, N 2.29, Si 2.52, N 2.69", "guest_moves_Å": 3.1, "film's_largest_move_Å": 2.1, "lesser_sites_passed": 7}, {"top_eV": 5.27, "top_is": "a site with next to no barrier beside it", "neighbours_at_the_top_Å": "N 1.98, N 2.12, N 2.29, Si 2.36, N 2.64, N 2.67, N 2.71", "next_site_eV": 3.17, "neighbours_there_Å": "N 1.97, N 2.05, N 2.18, N 2.46, Si 2.48, N 2.63, N 2.94", "guest_moves_Å": 2.7, "film's_largest_move_Å": 1.3, "lesser_sites_passed": 2}, {"top_eV": 5.86, "neighbours_at_the_top_Å": "N 2.21, N 2.26, N 2.41, N 2.46, N 2.48, N 2.55, Si 2.66, N 3.02", "next_site_eV": 4.61, "neighbours_there_Å": "N 1.96, N 2.15, N 2.29, N 2.35, Si 2.41, N 2.41", "guest_moves_Å": 7.9, "film's_largest_move_Å": 1.5, "lesser_sites_passed": 7}], "film's_bonds_changed_at_the_end": {"broken": {"Si–N": 9, "Si–Si": 1}, "made": {"Si–N": 13, "Si–Si": 1}}, "lasting_change_in_the_film_eV": -5.43}}, "cell 3": {"search": "11 paths that a learned potential proposed, 412 pulls (158 of them drawing together atoms of the film that had lost a bond) and 19 bands met 200 sites and 63 converged saddles, in 16,669 force calls, of which the last 7,207 gained little or nothing.", "barrier_eV": {"r²SCAN": 6.36, "r²SCAN+rVV10": 6.38, "PBEsol": 5.97, "HSE06": 6.36, "DD-PBE0": 6.37}, "r²SCAN": {"lowest_site": {"film's_bonds_changed": {"broken": {"Si–N": 5}, "made": {"Si–N": 2, "Si–Si": 1}}, "neighbours_Å": "N 1.99, N 2.08, N 2.11, N 2.13, N 2.65, Si 2.96", "guest's_Bader_charge_e": 2.42, "cell's_moment_μB": 0, "highest_filled_level": {"over_the_film's_valence_edge_eV": 0.78, "share_on_the_guest": 0.06}, "film's_strain_energy_eV": 10.96, "atoms_within_3.6_Å_of_the_guest_xyz": "N -1.20 1.49 -0.53; N 1.80 0.94 -0.45; N -0.35 0.32 2.06; N -1.37 -1.54 -0.54; N 2.07 -0.88 1.40; Si -0.32 -2.81 -0.75; Si 1.12 -0.22 2.71; Si 1.04 -0.94 -2.61; Si 3.05 0.27 0.46; Si -2.56 1.70 0.55; N 1.10 -2.42 -1.64; Si 1.89 1.45 -2.07; Si -3.01 -1.10 -0.47; N 0.45 -3.11 0.84; Si -0.98 2.44 -1.93; N -3.29 0.11 0.84; Si -0.96 1.59 3.02; Si 2.05 -2.60 1.31"}, "highest_top": {"distance_from_the_lowest_site_Å": 8.0, "film's_bonds_changed_since_then": {"broken": {"Si–N": 4, "Si–Si": 1}, "made": {"Si–N": 5}}, "neighbours_Å": "N 1.92, N 2.25, Si 2.31, N 2.35, N 2.38, N 2.40, N 2.51, Si 2.57", "guest's_Bader_charge_e": 1.97, "cell's_moment_μB": 0, "highest_filled_level": {"over_the_film's_valence_edge_eV": 0.79, "share_on_the_guest": 0.18}, "lowest_empty_level": {"over_the_film's_valence_edge_eV": 2.79, "share_on_the_guest": 0.35}, "film's_strain_energy_eV": 9.94, "atoms_within_3.6_Å_of_the_guest_xyz": "N 0.45 1.68 -0.82; N -1.06 0.28 1.97; Si 1.00 0.81 1.92; N 1.64 -0.63 1.56; N 0.75 -1.34 -1.82; N -0.74 -2.20 0.64; N -2.51 0.00 -0.12; Si -1.96 -1.05 1.29; Si -0.12 -2.56 -0.92; Si 2.21 1.76 -1.04; Si -0.45 3.03 -1.10; N 1.83 0.92 -2.65; Si -0.54 -1.36 -3.04; N 3.36 0.52 -0.34; Si -2.96 1.65 0.46; N -2.05 2.84 -0.45; Si 2.37 -2.08 1.60; N -1.34 -2.56 -2.07; Si 2.12 -0.73 -2.77"}, "hops": [{"top_eV": 5.25, "neighbours_at_the_top_Å": "N 2.12, N 2.24, N 2.33, Si 2.37, N 2.42, N 2.69, N 2.79, N 2.97", "next_site_eV": 1.22, "neighbours_there_Å": "N 2.16, N 2.21, N 2.32, N 2.55, Si 2.64, N 2.85", "guest_moves_Å": 3.5, "film's_largest_move_Å": 3.1, "lesser_sites_passed": 5}, {"top_eV": 6.13, "neighbours_at_the_top_Å": "N 2.00, N 2.14, N 2.33, Si 2.38, N 2.40, Si 2.40, N 2.61, N 2.76", "next_site_eV": 1.12, "neighbours_there_Å": "N 2.06, N 2.10, N 2.14, N 2.33, N 2.36, Si 2.65, N 2.81", "guest_moves_Å": 6.6, "film's_largest_move_Å": 1.1, "lesser_sites_passed": 7}, {"top_eV": 5.5, "neighbours_at_the_top_Å": "N 1.98, N 2.03, N 2.19, N 2.20, N 2.50, N 2.68", "next_site_eV": 2.39, "neighbours_there_Å": "N 2.01, N 2.02, N 2.03, N 2.03, N 2.87", "guest_moves_Å": 2.6, "film's_largest_move_Å": 3.0, "lesser_sites_passed": 4}, {"top_eV": 6.36, "neighbours_at_the_top_Å": "N 1.92, N 2.25, Si 2.31, N 2.35, N 2.38, N 2.40, N 2.51, Si 2.57", "next_site_eV": 3.66, "neighbours_there_Å": "N 2.02, N 2.08, N 2.22, N 2.38, N 2.44, Si 2.76, N 2.78, N 2.96", "guest_moves_Å": 2.2, "film's_largest_move_Å": 3.2, "lesser_sites_passed": 2}, {"top_eV": 6.18, "neighbours_at_the_top_Å": "N 2.02, N 2.14, N 2.50, N 2.54, Si 2.55, N 2.76, N 2.77", "next_site_eV": 3.11, "neighbours_there_Å": "N 2.18, N 2.33, N 2.33, N 2.36, N 2.48, N 2.53, Si 2.58, N 2.93, N 3.00", "guest_moves_Å": 3.0, "film's_largest_move_Å": 1.2, "lesser_sites_passed": 2}, {"top_eV": 6.1, "top_is": "the highest point of a pull or a band, as no saddle converged", "neighbours_at_the_top_Å": "N 2.09, N 2.14, N 2.25, Si 2.27, N 2.27, N 2.37, N 2.57", "next_site_eV": 3.44, "neighbours_there_Å": "N 1.99, N 2.10, Si 2.43, N 2.44, N 2.46, N 2.48, N 2.59, Si 2.75", "guest_moves_Å": 3.9, "film's_largest_move_Å": 1.0, "lesser_sites_passed": 1}], "film's_bonds_changed_at_the_end": {"broken": {"Si–N": 5, "Si–Si": 1}, "made": {"Si–N": 5, "Si–Si": 1}}, "lasting_change_in_the_film_eV": -5.16}}, "cell 4": {"search": "8 paths that a learned potential proposed, 723 pulls (285 of them drawing together atoms of the film that had lost a bond) and 27 bands met 312 sites and 68 converged saddles, in 27,710 force calls, of which the last 7,689 gained little or nothing.", "barrier_eV": {"r²SCAN": 5.0, "r²SCAN+rVV10": 5.03, "PBEsol": 5.01, "HSE06": 5.05, "DD-PBE0": 5.04}, "r²SCAN": {"lowest_site": {"film's_bonds_changed": {"broken": {"Si–N": 3}, "made": {"Si–Si": 1}}, "neighbours_Å": "N 2.02, N 2.15, N 2.18, N 2.42, N 2.62, Si 2.64, N 3.03", "guest's_Bader_charge_e": 2.24, "cell's_moment_μB": 0, "lowest_empty_level": {"over_the_film's_valence_edge_eV": 2.64, "share_on_the_guest": 0.44}, "film's_strain_energy_eV": 6.99, "atoms_within_3.6_Å_of_the_guest_xyz": "N 1.05 -1.73 0.09; N 1.54 1.37 0.61; N -1.60 0.45 -1.41; N 0.60 -0.30 2.33; N -2.02 0.87 1.41; Si -1.41 -1.99 1.00; Si 1.22 1.31 2.25; Si 1.59 -1.66 1.74; Si -2.65 1.42 -0.23; N 1.83 1.25 -2.07; Si -1.87 -1.24 -2.26; Si 2.32 2.12 -0.66; Si 1.61 -2.52 -1.31; N 1.59 -1.45 -2.71; N -1.89 2.91 0.25; N -0.95 -2.63 -2.08; Si -1.59 2.53 1.89; N -1.61 -1.67 2.72; Si -1.62 1.67 -2.74"}, "highest_top": {"distance_from_the_lowest_site_Å": 7.6, "film's_bonds_changed_since_then": {"broken": {"Si–N": 5}, "made": {"Si–N": 3, "Si–Si": 1}}, "neighbours_Å": "N 2.02, N 2.05, N 2.08, N 2.51, Si 2.67, N 2.94", "cell's_moment_μB": 0, "highest_filled_level": {"over_the_film's_valence_edge_eV": 0.5, "share_on_the_guest": 0.05}, "lowest_empty_level": {"over_the_film's_valence_edge_eV": 1.98, "share_on_the_guest": 0.16}, "film's_strain_energy_eV": 12.9, "atoms_within_3.6_Å_of_the_guest_xyz": "N 0.94 0.35 1.75; N -1.39 -1.41 0.53; N -0.23 1.63 -1.27; N -0.02 -1.78 -1.76; Si -1.22 2.08 1.14; Si -0.81 -2.63 -0.44; N -2.66 1.17 0.43; Si 1.78 1.90 1.56; Si 0.39 -0.24 3.26; N 3.28 -0.12 0.29; Si 0.74 3.02 -1.13; N -2.02 0.07 -2.63; Si -1.49 1.68 -2.47; Si -2.13 -1.51 2.10; N 1.99 2.77 0.05; Si -0.93 -1.12 -3.20"}, "hops": [{"top_eV": 3.53, "neighbours_at_the_top_Å": "N 2.15, N 2.26, N 2.40, N 2.43, N 2.85, N 2.86, N 2.95", "next_site_eV": 1.04, "neighbours_there_Å": "N 2.08, N 2.13, N 2.18, N 2.21, N 2.35, Si 3.13", "guest_moves_Å": 1.0, "film's_largest_move_Å": 1.4, "lesser_sites_passed": 3}, {"top_eV": 4.59, "neighbours_at_the_top_Å": "N 1.96, N 2.14, N 2.19, Si 2.38, N 2.38, N 2.69", "next_site_eV": 1.66, "neighbours_there_Å": "N 2.06, N 2.09, N 2.27, N 2.40, Si 2.59, N 2.68, N 2.76", "guest_moves_Å": 5.6, "film's_largest_move_Å": 1.5, "lesser_sites_passed": 6}, {"top_eV": 3.62, "top_is": "the highest point of a pull or a band, as no saddle converged", "neighbours_at_the_top_Å": "N 2.05, N 2.08, N 2.21, N 2.39, N 2.42, N 2.97", "next_site_eV": 1.33, "neighbours_there_Å": "N 2.03, N 2.18, N 2.22, N 2.30, Si 2.56, N 2.72", "guest_moves_Å": 1.6, "film's_largest_move_Å": 1.0}, {"top_eV": 3.13, "neighbours_at_the_top_Å": "N 2.02, N 2.29, N 2.39", "next_site_eV": 2.29, "neighbours_there_Å": "N 2.12, N 2.21, N 2.43, Si 2.51, N 2.53, N 2.81, N 2.91", "guest_moves_Å": 2.5, "film's_largest_move_Å": 0.8, "lesser_sites_passed": 1}, {"top_eV": 5.0, "neighbours_at_the_top_Å": "N 2.02, N 2.05, N 2.08, N 2.51, Si 2.67, N 2.94", "next_site_eV": 2.71, "neighbours_there_Å": "N 2.00, N 2.04, N 2.08, N 2.12, N 2.79, N 2.81", "guest_moves_Å": 2.3, "film's_largest_move_Å": 3.1, "lesser_sites_passed": 3}, {"top_eV": 4.48, "neighbours_at_the_top_Å": "N 1.90, N 1.97, N 2.10, N 2.60, N 2.67, N 2.83", "next_site_eV": 3.68, "neighbours_there_Å": "N 1.93, N 2.01, N 2.13, N 2.22, N 2.53", "guest_moves_Å": 2.5, "film's_largest_move_Å": 1.3, "lesser_sites_passed": 2}], "film's_bonds_changed_at_the_end": {"broken": {"Si–N": 3, "Si–Si": 1}, "made": {"Si–N": 2, "Si–Si": 2}}, "lasting_change_in_the_film_eV": 6.41}}}, "doubts": ["Some of these results are doubtful; see the notes after them."], "notes_on_the_results": {"doubts": ["At the lowest site in cell 1, the guest binds to or undoes a flaw of the cell's own (N with 2 bonds, N with 4 bonds, Si with 5 bonds), which may hold some of the charge, and may be rarer in a real film.", "In the single step over the highest top in cell 1, one of the film's atoms moves 1.1 Å, and the guest only 0.5 Å. That may be what frees the guest, or a lower chain may avoid it.", "The search in cell 1 was still finding lower chains or sites near its end.", "At the lowest site in cell 2, the guest binds to or undoes a flaw of the cell's own (N with 4 bonds, Si with 5 bonds), which may hold some of the charge, and may be rarer in a real film.", "At the lowest site in cell 3, the guest binds to or undoes a flaw of the cell's own (N with 2 bonds, N with 4 bonds), which may hold some of the charge, and may be rarer in a real film.", "At the lowest site in cell 4, the guest binds to or undoes a flaw of the cell's own (N with 2 bonds, N with 4 bonds, Si with 5 bonds), which may hold some of the charge, and may be rarer in a real film.", "In cell 4 the guest leaves the film damaged, so a lower way probably exists, which may be a collective one."]}, "run_times": ["further relaxations at one charge, in r²SCAN at the searches' cutoff, in our DFT code, 4 runs (113 atoms): 60 to 102 s each on one H100.", "a stretch of the search for hops, in r²SCAN at the searches' cutoff, in our DFT code, 9 runs (113 atoms): 374 to 3,010 s each on one H100.", "searches for saddles and their ends with a learned potential, and not DFT, 8 runs (113 atoms): 338 to 494 s each on one shared H100.", "saddles from proposed paths, in r²SCAN at the searches' cutoff, in our DFT code, 4 runs (113 atoms): 218 to 313 s each on one H100.", "bands that could complete a lower chain, in r²SCAN at the searches' cutoff, in our DFT code, 3 runs (113 atoms): 52 to 83 s each on one H100.", "single points in r²SCAN, with the search for lower states, in our DFT code, 16 runs (112 to 113 atoms): 44 to 1,306 s each on 8 vCPUs (AMD EPYC 9755, Intel Xeon 6975P-C).", "single points in r²SCAN, then r²SCAN+rVV10, then PBEsol, with the search for lower states, in our DFT code, 10 runs (113 atoms): 161 to 355 s each on 8 vCPUs (AMD EPYC 9755).", "single points in HSE06, then DD-PBE0, with the search for lower states, in our DFT code, 10 runs (113 atoms): 25 to 40 s each on one H100.", "relaxations of the film with the guest taken out, in r²SCAN at the searches' cutoff, in our DFT code, 4 runs (112 atoms): 236 to 450 s each on 4 vCPUs (AMD EPYC 9755)."]}